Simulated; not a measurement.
{"formula": "WRh2", "space_group": "Pnma", "property": "relaxed structure and formation energy", "method": {"name": "r²SCAN", "program": "dft", "known_error": "On alloys and other crystals with few anions or none in our tests, it missed measured formation enthalpies by 0.05 eV per atom and volumes by 1.5% on average. Its competing phases and elements may have used any of our builds. Put on one zero, their energies agreed within 0.13 meV per atom in nine of ten, but about one magnetic run in fifty ended in another state."}, "notes": ["A learned potential took the relaxation's first steps, and DFT finished it. No distortion of lower symmetry was looked for, except any that an order of spins or orbitals brings, so the crystal may be unstable against one.", "The values with spin–orbit coupling rest on a further run, with no atom moved. All the others leave it out.", "The hull is built from a list of measured and predicted phases of these elements, in the same method. Most of those were relaxed by a learned potential and then loosely by DFT, which in a few left the potential's cell as it was.", "In our tests the cohesive energies of 22 transition metals missed by 0.4 eV per atom on average, and a compound carries its elements' errors in proportion.", "The states at the Fermi level are averaged over about 0.1 eV.", "A label such as Rh1 counts that element's sites, in the structure's order.", "The formation energy is relative to bcc W and fcc Rh.", "Our list of phases has no other structure of this formula, so none was compared."], "structure": {"cell": {"a": 4.774, "b": 4.344, "c": 8.262}, "sites": [["W", "4c", 0.1704, 0.25, 0.1545], ["Rh", "4c", 0.1571, 0.25, 0.8285], ["Rh", "4c", 0.1665, 0.25, 0.4917]], "relaxed_in": "r²SCAN", "before_relaxation": {"source": "a calculated one from the Alexandria database", "space_group": "Pnma", "cell": {"a": 4.814, "b": 4.387, "c": 8.333}, "sites": [["W", "4c", 0.1709, 0.25, 0.1555], ["Rh", "4c", 0.1572, 0.25, 0.8286], ["Rh", "4c", 0.1665, 0.25, 0.4918]]}}, "values": {"formation_energy_eV_per_atom": -0.264, "energy_above_hull_meV_per_atom": 0, "cohesive_energy_eV_per_atom": 6.55, "band_gap_eV": 0.0, "states_at_fermi_level_per_eV_per_atom": 0.49, "unenhanced_sommerfeld_coefficient_mJ_per_K2_per_mol_of_atoms": 1.14, "density_g_per_cm3": 15.1, "volume_Å3_per_atom": 14.28, "magnetic_order": "none", "formation_energy_with_spin_orbit_eV_per_atom": -0.255, "band_gap_with_spin_orbit_eV": 0.0, "states_at_fermi_level_with_spin_orbit_per_eV_per_atom": 0.49, "dimensions_of_bonding": 3, "is_polar": false, "nearest_neighbours_Å": {"W–Rh": 2.66}, "neighbours": {"W": "10 Rh at 2.66 to 2.79 Å and 2 W at 2.86 Å [anticuboctahedron]", "Rh1": "5 W (2 at 2.68, 1 at 2.69 and 2 at 2.73 Å) and 7 Rh at 2.69 to 2.85 Å [anticuboctahedron]", "Rh2": "5 W at 2.66 to 2.79 Å and 7 Rh at 2.69 to 2.85 Å [anticuboctahedron]"}, "lowest_mixture_of_other_formulas": [{"formula": "WRh3", "space_group": "P6_3/mmc", "share_of_atoms": 0.889, "formation_energy_eV_per_atom": -0.28, "structure_is_from": "the Materials Project"}, {"formula": "W", "share_of_atoms": 0.111}], "energy_above_that_mixture_meV_per_atom": -16}, "notes_on_the_results": {"notes": ["The relaxed crystal is itself among the listed phases, one from Alexandria.", "No lower state came from starting with parallel or opposed spins."]}, "run_times": {"relaxation_and_ground_state": ["The learned potential PET-MAD, first guess at the structure, which DFT may not use (12 atoms): 12 s on 4 vCPUs (AMD EPYC).", "r²SCAN single point, 7 runs (12 atoms): from 11 s (180 k-points, light settings) to 31 s (180 k-points, spin-polarised, light settings) on 4 vCPUs (AMD EPYC), summing to 2.4 min.", "r²SCAN single point, 4 runs: from 11 s (12 atoms, 540 k-points) to 28 s (24 atoms, 90 k-points, spin-polarised, light settings) on 16 vCPUs (AMD EPYC), summing to 76 s.", "r²SCAN relaxation, 2 runs (12 atoms): 14 s (224 k-points, 6 steps) and 18 s (540 k-points, 4 steps) on 16 vCPUs (AMD EPYC).", "r²SCAN single point with band energies (12 atoms, 240 k-points, bands at 240 k-points): 14 s on 16 vCPUs (AMD EPYC).", "r²SCAN single point with density of states (12 atoms, 108 k-points, 864-point k-mesh for the density of states): 11 s on 16 vCPUs (AMD EPYC).", "r²SCAN+SOC single point with density of states (12 atoms, 108 k-points, 864-point k-mesh for the density of states): 34 s on 16 vCPUs (AMD EPYC).", "Together these used 55 vCPU-minutes."]}}